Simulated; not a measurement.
{"formula": "CoGa2", "space_group": "Cmcm", "property": "orbital make-up of the electronic states", "method": {"name": "r²SCAN, with Löwdin's projections of the states", "program": "our DFT code", "known_error": "In our tests on 61 crystals, our DFT code and VASP agreed within 0.05 eV on a centre and 1 point on a share nine times in ten, but another choice of orbitals often changes a share by 10 to 60% of itself, and typically moves a centre by 0.1 eV, or by 0.3 for an early metal's d and 0.7 for a metal's p."}, "notes": ["Our DFT code projects the states on free atoms' orbitals, made orthogonal by Löwdin's method, and our own script averages over energy, so counts and shares are approximate.", "A shell's centre is the mean energy of the middle 80% of its filled states, over all its element's atoms, and its marks are the means around their 10% and 90% points. Its count includes its share of the bonds, so a formally empty shell has one too.", "Energies are from the Fermi level, and states are counted down to −12 eV, or −17 for Ga 4s and Ga 4p. A shell may have gaps between its marks, so its centre is a mean and needn't be a level. Weight in a distant band can pull a mark far out, and the centre too.", "Densities of states are of both spins, and are converged to about 5%, except beside narrow peaks and in dips. Those at the Fermi level are averaged over about 0.1 eV, so beside a steep edge they take in its tail.", "The rest of the states lies in shells that aren't named, such as most elements' outer s, or in no orbital, as between the atoms. Most metals' empty p shells aren't projected on, so their neighbours' counts and shares take in part of that weight.", "The remaining notes are on the crystal's structure and ground state.", "r²SCAN puts the magnetic metals Cr, Fe and Co too low in energy beside many of their compounds, so one that has been made can seem unstable, most of all where that element is among its competing phases."], "caution": "The crystal's structure or ground state is in some doubt; see the notes after the results.", "structure": {"cell": {"a": 3.717, "b": 12.632, "c": 10.367}, "sites": [["Co", "4c", 0, 0.1417, 0.25], ["Co", "8f", 0, 0.3547, 0.1306], ["Ga", "4c", 0, 0.7572, 0.25], ["Ga", "4c", 0, 0.9541, 0.25], ["Ga", "8f", 0, 0.179, 0.0189], ["Ga", "8f", 0, 0.4444, 0.6071]], "relaxed_in": "r²SCAN", "starting_structure": "a guess, made by putting other elements into another crystal's structure, and relaxing or resizing it with learned potentials"}, "values": {"filled_shells": {"Co 3d": {"electrons_per_atom": 8.0, "centre_eV": -1.76, "lower_mark_eV": -3.5, "upper_mark_eV": -0.7}, "Ga 4s": {"electrons_per_atom": 1.0, "centre_eV": -6.81, "lower_mark_eV": -10.7, "upper_mark_eV": -2.6}, "Ga 4p": {"electrons_per_atom": 2.2, "centre_eV": -4.22, "lower_mark_eV": -9.3, "upper_mark_eV": -1.0}}, "states_at_the_fermi_level_per_eV_per_atom": 0.27, "mean_states_per_eV_per_atom_in_ranges_from_the_fermi_level": {"−1.5 to 0 eV": 0.96, "−0.3 to 0 eV": 0.29, "0 to 0.3 eV": 0.35, "0 to 1.5 eV": 0.35}, "shares_at_the_fermi_level_percent": {"Co 3d": 64, "Ga 4p": 27, "Ga 4s": 5, "the rest": 3}, "states_at_the_fermi_level_per_eV_per_atom_of_its_element": {"Co 3d": 0.53, "Ga 4s": 0.021, "Ga 4p": 0.11}}, "ground_state": {"method": "r²SCAN", "program": "our DFT code", "energy_above_hull_meV_per_atom": 68, "magnetic_order": "antiferromagnetic"}, "notes_on_the_results": {"notes": ["Within 1.5 eV of the Fermi level the density of states, per eV and atom and averaged over about 0.1 eV, is highest (1.70) at −1.40 eV. It stays above half of that from −2.68 to −0.53 eV, which reaches beyond those 1.5 eV. Within 1.5 eV of the Fermi level it is lowest (0.24) at +1.10 eV.", "The remaining notes are on the crystal's structure and ground state.", "The crystal lies 68 meV per atom above another structure of this formula, one built by analogy with a form of CoZnGa, in space group P4/mmm.", "DFT often gives a metal weak moments that the real one lacks, so this one's may not be real."]}, "run_times": {"this_property": ["Our DFT code, r²SCAN single point with density of states (18 atoms, 400 k-points, 2,268-point k-mesh for the density of states, spin-polarised): 8.0 min on 16 vCPUs (AMD EPYC)."]}}